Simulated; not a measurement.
{"formula": "LaIrAl", "space_group": "Pnma", "property": "electric field gradients and quadrupole couplings", "method": {"name": "r²SCAN", "program": "dft", "known_error": "These runs use's own PAW data, which differ from the ground state's."}, "notes": ["The gradients are for atoms at rest. Vzz is the tensor's principal value of largest size. A coupling is the size of eQVzz/h, for the isotope's tabulated quadrupole moment Q (Stone, IAEA, INDC(NDS)-0833, 2021).", "Spin–orbit coupling is left out, which can move the gradients at and beside Ir. In our tests it moved some heavy elements' by next to nothing, and Bi's in Bi₂Se₃ by over half."], "caution": "Some of these results are doubtful; see the notes after them.", "values": {"sites": {"La": {"Vzz_1e21_V_per_m2": -7.04, "asymmetry": 0.52, "isotope": "139La", "quadrupole_coupling_size_MHz": 35.1, "highest_NQR_line_MHz": 7.31}, "Ir": {"Vzz_1e21_V_per_m2": 19.8, "asymmetry": 0.06, "Vzz_axis": "at 22° to its shortest bond (to Al)", "isotope": "191Ir", "quadrupole_coupling_size_MHz": 391, "highest_NQR_line_MHz": 195}, "Al": {"Vzz_1e21_V_per_m2": -2.35, "asymmetry": 0.6, "isotope": "27Al", "quadrupole_coupling_size_MHz": 8.34, "highest_NQR_line_MHz": 2.36}}}, "structure": {"cell": {"a": 7.647, "b": 4.705, "c": 6.988}, "sites": [["La", "4c", 0.0382, 0.25, 0.175], ["Ir", "4c", 0.3513, 0.25, 0.9283], ["Al", "4c", 0.1782, 0.25, 0.6135]], "relaxed_in": "r²SCAN", "starting_structure": "a calculated one from the Open Quantum Materials Database"}, "ground_state": {"method": "r²SCAN", "program": "dft", "energy_above_hull_meV_per_atom": 15, "magnetic_order": "none"}, "notes_on_the_results": {"notes": ["Among the atoms of Ir, Vzz lies along 2 different directions.", "By Löwdin's projections in the DFT code, Ir's d orbitals hold 8.11 electrons, and dxy + dx²−y² − (dxz + dyz)/2 − dz² is +0.05, with z along the axis of Vzz. These counts move charge from anions to cations, so they compare only between sites with like neighbours, and to about 0.03 electron. A positive imbalance makes Vzz more positive, but uneven p orbitals, which aren't counted, often outweigh it.", "The gradient at Ir is less sure than the known error says.", "At La and Al, a coarser mesh of k-points may change the gradient by up to a quarter, or by 0.04 × 10²¹ V/m² where it is small.", "The remaining notes are on the crystal's structure and ground state.", "The crystal lies 15 meV per atom above another structure of this formula, one built by analogy with a form of CeIrAl, in space group Pnma too but with its atoms arranged differently."]}, "run_times": {"this_property": ["r²SCAN single point with electric field gradients (12 atoms, 756 k-points): 52 s on 4 vCPUs (Intel Xeon).", "r²SCAN single point with electric field gradients on a coarser k-mesh as a check (12 atoms, 350 k-points): 75 s on 4 vCPUs (Intel Xeon).", "r²SCAN single point (12 atoms, 350 k-points): 11 s on 16 vCPUs (AMD EPYC).", "Together these used 11 vCPU-minutes."]}}